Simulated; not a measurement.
{"formula": "BiInSe2", "space_group": "R3m", "property": "relaxed structure and formation energy", "method": {"name": "r²SCAN+rVV10", "program": "dft", "known_error": "On compounds with a large volume per atom in our tests, it missed measured formation enthalpies by 0.06 eV per atom and volumes by 1.7% on average. Its competing phases and elements may have used one too. Put on one zero, their energies agreed within 0.13 meV per atom in nine of ten, but about one magnetic run in fifty ended in another state."}, "notes": ["A learned potential took the relaxation's first steps, and DFT finished it. No distortion of lower symmetry was looked for, except any that an order of spins or orbitals brings, so the crystal may be unstable against one.", "The values with spin–orbit coupling rest on a further run, with no atom moved. All the others leave it out. In our tests on four compounds of Pb, formation energies lay 0.12 eV per atom below measured enthalpies on average without the coupling, and 0.03 below with it.", "The hull is built from a list of measured and predicted phases of these elements, in the same method. Most of those were relaxed by a learned potential and then loosely by DFT, which in a few left the potential's cell as it was.", "Without spin–orbit coupling, which lowers free atoms of Tl, Pb, Bi and Po, the cohesive energy is too high.", "A label such as Se1 counts that element's sites, in the structure's order.", "The formation energy is relative to rhombohedral Bi, fcc In and trigonal Se.", "Its two gaps alone don't show whether spin–orbit coupling has inverted the bands.", "Without spin–orbit coupling, the gap in r²SCAN+rVV10 of a compound of Pb, Bi or Po can be far wider than the real one, as it is in PbTe and Bi₂Te₃.", "With spin–orbit coupling a gap in r²SCAN+rVV10 is usually too narrow, unless the bands are inverted, so it needn't be nearer the real one than the gap without."], "caution": "Some of these results are doubtful; see the notes after them.", "values": {"formation_energy_eV_per_atom": -0.405, "energy_above_hull_meV_per_atom": 115, "cohesive_energy_eV_per_atom": 3.05, "band_gap_eV": 0.53, "gap_is_direct": true, "least_direct_gap_eV": 0.53, "density_g_per_cm3": 6.84, "volume_Å3_per_atom": 29.24, "magnetic_order": "none", "formation_energy_with_spin_orbit_eV_per_atom": -0.344, "band_gap_with_spin_orbit_eV": 0.21, "least_direct_gap_with_spin_orbit_eV": 0.21, "dimensions_of_bonding": 3, "is_polar": true, "nearest_neighbours_Å": {"Bi–Se": 2.89, "In–Se": 3.03}, "neighbours": {"Bi": "6 Se (3 at 2.89 and 3 at 3.03 Å) [BiSe₆ octahedron]", "In": "6 Se (3 at 3.03 and 3 at 3.47 Å)", "Se1": "3 Bi at 2.89 Å and 3 In at 3.47 Å", "Se2": "3 Bi at 3.03 Å and 3 In at 3.03 Å"}, "lowest_mixture_of_other_formulas": [{"formula": "BiIn2Se4", "space_group": "P4/nnc", "share_of_atoms": 0.5, "formation_energy_eV_per_atom": -0.594, "structure_is_by_analogy": true}, {"formula": "BiInSe", "space_group": "Pnma", "share_of_atoms": 0.321, "formation_energy_eV_per_atom": -0.452, "structure_is_by_analogy": true}, {"formula": "Bi2Se3", "space_group": "R-3m", "share_of_atoms": 0.179, "formation_energy_eV_per_atom": -0.439, "structure_is_from": "the Materials Project"}], "energy_above_that_mixture_meV_per_atom": 115}, "structure": {"cell": {"a": 4.157, "c": 23.44}, "sites": [["Bi", "3a", 0, 0, 0], ["In", "3a", 0, 0, 0.1759], ["Se", "3a", 0, 0, 0.4023], ["Se", "3a", 0, 0, 0.5879]], "relaxed_in": "r²SCAN+rVV10", "before_relaxation": {"source": "a calculated one from the Alexandria database", "space_group": "R3m", "cell": {"a": 4.228, "c": 23.515}, "sites": [["Bi", "3a", 0, 0, 0], ["In", "3a", 0, 0, 0.1748], ["Se", "3a", 0, 0, 0.4027], ["Se", "3a", 0, 0, 0.5894]]}}, "notes_on_the_results": {"notes": ["With a gap as narrow as this crystal's, r²SCAN+rVV10 can put the wrong valley lowest, as it does in Ge.", "Through its 6 Se, Bi shares a face with 1 In, edges with 6 Bi and 3 In, and corners with 9 In. Through its 6 Se, In shares a face with 1 Bi, edges with 3 Bi and 6 In, and corners with 9 Bi.", "Another structure of this formula, one built by analogy with a form of TlBiSe₂, in space group R-3m, lies 26 meV per atom below the crystal. That structure has a formation energy of −0.431 eV per atom and 28.1 Å³ per atom, and is listed with 4 atoms in its primitive cell. On its own mesh of k-points, that structure's gap is 0.1 eV in r²SCAN+rVV10 (a full calculation, which looks between those k-points, may find it up to 1 eV narrower, or closed).", "No moments survive from a start with parallel spins.", "The band gap is direct, at a point near k = (0.03, 0.01, 0). Here k is in the reciprocal axes of the conventional cell."]}, "run_times": {"relaxation_and_ground_state": ["The learned potential PET-MAD, first guess at the structure, which DFT may not use (4 atoms): 14 s on 4 vCPUs (AMD EPYC).", "r²SCAN+rVV10 single point, 2 runs (4 atoms): 5 s (108 k-points) and 11 s (100 k-points, spin-polarised) on 4 vCPUs (AMD EPYC).", "r²SCAN+rVV10 relaxation, 2 runs (4 atoms): 10 s (196 k-points, 7 steps) and 11 s (392 k-points, 6 steps) on 4 vCPUs (AMD EPYC).", "r²SCAN+rVV10 single point with band energies, 4 runs (4 atoms, 242 k-points): from 8 s (bands at 31 k-points) to 20 s (bands at 150 k-points) on 4 vCPUs (AMD EPYC), summing to 48 s.", "r²SCAN+rVV10+SOC single point with band energies (4 atoms, 108 k-points, bands at 11 k-points): 13 s on 4 vCPUs (AMD EPYC).", "r²SCAN+rVV10+SOC single point with band energies (4 atoms, 108 k-points, with a search for the band edges over many further k-points): 26 s on 16 vCPUs (AMD EPYC).", "Together these used 14 vCPU-minutes."]}}